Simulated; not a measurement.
{"formula": "Al7BN8", "space_group": "Cm", "property": "a dopant's or impurity's charge states, levels and formation energy", "of": {"defect": "Ga on Al's site", "site": ["Al", "4b", 0.3422, 0.2447, 0.1726]}, "series": ["Guests on Al's site in Al7BN8 (Cm)", "Ga on Al's site in different crystals"], "results": {"r²SCAN": {"method": {"name": "r²SCAN supercell at one k-point, searched from several starting structures in PBEsol, corrected for its size, and set against HSE06's band edges, with the energies of the states that are stable or nearly so from a larger supercell of 240 atoms", "program": "VASP 6.6.1 for the supercells and the alignment of the band edges, and our DFT code for the host's permittivities, gap in HSE06 and competing phases, with our own scripts for the search, the relaxations and the size correction", "known_error": "As it's run here, against 16 measured levels of s and p elements on a site (12 in Si or Ge), this method was 0.09 eV off on average, or 7% of the gap (34% at worst), where guessing mid-gap is 31% off. That passed our mark. It gave no value for 2 more. The tests of the method as it's run here weren't blind: the calculation, and our rules for which values count, were refined after results on those cases had been seen, though nothing was fitted to them. Formation energies were checked only for 8 interstitial 3d metals in Si, and were 0.43 eV (16%) from measured ones on average, and mostly too low.", "formation_energies": "They are VASP's, all lowered by 0.07 eV, which is our DFT code's difference from it on single points at a charge of 0, each with its own elements. That is because VASP's PAW files here are lighter."}, "values": {"host_band_gap_in_HSE06_eV": 5.08, "stable_charges": [2, 1, 0], "further_charges_may_be_stable": true, "transition_levels": [{"charges": "+2/+1", "above_valence_band_eV": 0.65, "below_conduction_band_eV": 4.44}, {"charges": "+1/0", "above_valence_band_eV": 0.72, "below_conduction_band_eV": 4.36}], "formation_energy_with_fermi_level_at_valence_band_top_eV": {"+3": -1.3, "+2": -1.41, "+1": -0.76, "0": -0.04}, "formation_energy_with_fermi_level_in_mid_gap_eV": -0.04, "growth_for_these_energies": {"favours_the_defect": "most", "chemical_potentials_from_elements_at_0_K_eV": {"Ga": 0.0, "Al": -1.96}, "in_equilibrium_with": ["the phases into which the crystal would decompose, in its place", "solid GaN from the Materials Project", "solid AlN from the Materials Project"]}, "unpaired_electrons": {"+2": 0, "+1": 1, "0": 0}, "capture_of_a_carrier": {"charge_before": 1, "captures": "electron", "zero_phonon_line_eV": 4.36, "relaxation_energy_eV": 1.06, "mean_phonon_energy_meV": 63, "huang_rhys_factor": 16.8, "classical_barrier_to_nonradiative_capture_eV": 2.58, "emission_peak_if_radiative_eV": 3.3, "emission_width_at_300_K_eV": 0.66}}, "bader_charges": {"method": "Bader's partition of r²SCAN's density in our DFT code, on VASP's structures and spins, in units of e. They are usually much smaller than formal charges.", "doubt": "For this defect, or for many in silicon, our DFT code warned of the partition, or left some electrons in basins without a nucleus. So all these charges may be far off.", "by_the_cell's_charge": {"+2": {"guest": 1.66, "atom_that_it_replaces": 2.5, "nearest_neighbours": [{"element": "N", "count": 4, "mean_charge": -1.89, "in_the_perfect_crystal": -2.45}]}, "+1": {"guest": 1.67, "atom_that_it_replaces": 2.5, "nearest_neighbours": [{"element": "N", "count": 4, "mean_charge": -2.1, "in_the_perfect_crystal": -2.45}]}, "0": {"guest": 1.64, "atom_that_it_replaces": 2.5, "nearest_neighbours": [{"element": "N", "count": 4, "mean_charge": -2.25, "in_the_perfect_crystal": -2.45}]}, "−2": {"guest": 1.63, "atom_that_it_replaces": 2.5, "nearest_neighbours": [{"element": "N", "count": 4, "mean_charge": -2.25, "in_the_perfect_crystal": -2.45}]}}}, "second_code": {"method": "Our DFT code repeated the stable states in r²SCAN as single points on VASP's structures and spins, with its own PAW files and its own energies of the elements. It then searched each for a lower electronic state, with the spin free and the atoms held. The structures, the band edges, any change in a larger supercell and any hydrogen-like estimate are taken from the first calculation, so those aren't checked.", "levels_above_valence_band": {"(+2/+1)": {"VASP_eV": 0.65, "dft_eV": 0.69, "difference_as_percent_of_the_gap": 0.9}, "(+1/0)": {"VASP_eV": 0.72, "dft_eV": 0.73, "difference_as_percent_of_the_gap": 0.1}}, "formation_energy_from_the_elements_in_mid_gap": {"VASP_eV": 1.98, "dft_eV": 1.92, "difference_as_percent": -3.3}, "search_by_charge": {"+2": "It found no state more than 0.05 eV lower.", "+1": "It found no state more than 0.05 eV lower.", "0": "It found no state more than 0.05 eV lower.", "−2": "It found no state more than 0.05 eV lower."}}, "g0w0": {"method": "Our DFT code ran G₀W₀ from r²SCAN, without spin–orbit coupling, on the host's own cell, with a k-mesh of 3×3×3, and on the defect's closed shells, with the supercell's 96 sites and one k-point. A closed shell's quasiparticle gives the level with the atoms held, and our own code corrects that for the cell's size, taking its charge as a point. VASP's energy of the relaxation that follows is added where an electron leaves, and subtracted where one arrives. A level that takes several electrons at once is the mean of its steps. These levels weren't converged in the cell's size or checked against measurements, and a d or f level can depend strongly on the functional from which G₀W₀ starts.", "host's_gap_eV": 5.84, "levels": {"(+2/+1)": {"r²SCAN's_level_as_percent_of_HSE06's_gap": 13, "G₀W₀'s_level_above_its_valence_band_eV": 1.12, "as_percent_of_its_gap": 19, "steps": [{"from_charge": 2, "to_charge": 1, "G₀W₀'s_level_with_the_atoms_held_eV": 4.94, "r²SCAN's_relaxation_energy_eV": 3.79, "change_in_a_larger_supercell_eV": -0.03}]}}}}, "HSE06": {"method": {"name": "HSE06 supercell at one k-point, with the atoms relaxed from where r²SCAN left them after a search in PBEsol, and corrected for its size, with r²SCAN's changes of energy in a larger supercell of 240 atoms", "program": "Our DFT code, after the semilocal runs in VASP 6.6.1, with our own scripts for the search, the relaxations and the size correction", "known_error": "As it's run here, against 18 measured levels of s and p elements on a site (13 in Si or Ge), this method was 0.08 eV off on average, or 9% of the gap (36% at worst), and mostly too high, where guessing mid-gap is 32% off. That passed our mark. The tests of the method as it's run here weren't blind: the calculation, and our rules for which values count, were refined after results on those cases had been seen, though nothing was fitted to them."}, "values": {"host_band_gap_eV": 5.04, "stable_charges": null, "transition_levels": [{"charges": "+2/0", "above_valence_band_eV": 0.69, "below_conduction_band_eV": 4.35}, {"charges": "0/-2", "above_valence_band_eV": null, "below_conduction_band_eV": null}]}}, "DD-RSH-CAM": {"method": {"name": "DD-RSH-CAM supercell at one k-point, with the atoms relaxed from where r²SCAN left them after a search in PBEsol, and corrected for its size, with r²SCAN's changes of energy in a larger supercell of 240 atoms", "program": "Our DFT code, after the semilocal runs in VASP 6.6.1, with our own scripts for the search, the relaxations and the size correction", "known_error": "As it's run here, against 16 measured levels of s and p elements on a site (13 in Si or Ge), this method was 0.10 eV off on average, or 10% of the gap (42% at worst), and mostly too high, where guessing mid-gap is 31% off. That passed our mark. It gave no value for 2 more. The tests of the method as it's run here weren't blind: the calculation, and our rules for which values count, were refined after results on those cases had been seen, though nothing was fitted to them."}, "values": {"host_band_gap_eV": 5.89, "stable_charges": null, "transition_levels": [{"charges": "+3/+2", "above_valence_band_eV": 0.35, "below_conduction_band_eV": 5.55}, {"charges": "+2/0", "above_valence_band_eV": 1.36, "below_conduction_band_eV": 4.54}, {"charges": "0/-2", "above_valence_band_eV": null, "below_conduction_band_eV": null}, {"charges": "-2/-4", "above_valence_band_eV": null, "below_conduction_band_eV": null}]}}}, "agreement": "This defect has no settled list of stable charges in HSE06 or DD-RSH-CAM, so the functionals aren't compared on those, or on whether it has donor or acceptor levels. The one level that can be compared is (+2/0): HSE06 and DD-RSH-CAM put it 14% and 23% of the way up their gaps, and differ by 9% of the gap. Levels that aren't settled in HSE06 and DD-RSH-CAM are left out of this comparison, and may differ more. These results aren't independent: the hybrids start from r²SCAN's structures and spins, or from each other's, and try no other charge, and r²SCAN takes HSE06's band edges.", "formation_energy_from_the_elements_in_mid_gap": {"about": "The guest comes from its element at 0 K, and any atom that it replaces returns to its own, so no compound limits their chemical potentials. The Fermi level is in the middle of HSE06's gap, and each method has its own lowest charge there. The elements have r²SCAN's structures and magnetic orders in each method, but for weak moments and moves worth under 0.05 eV, and any change that r²SCAN found in a larger supercell is added in each. Unless it's noted otherwise, the r²SCAN and rev-vdW-DF2 values are VASP's, shifted by our DFT code's difference from it on single points in r²SCAN. The HSE06 value comes from the same code and supercells as its levels, with no dispersion forces. The rev-vdW-DF2 value comes from single points in VASP on r²SCAN's structures and spins, at each charge within 0.5 eV of the lowest in r²SCAN. HSE06's and rev-vdW-DF2's formation energies haven't been checked against measurements.", "r²SCAN": {"program": "VASP, shifted towards our DFT code", "charge": 0, "energy_eV": 1.92}, "HSE06": {"program": "our DFT code", "charge": 0, "energy_eV": 1.86, "by_charge_with_fermi_level_at_valence_band_top_eV": {"+2": 0.47, "0": 1.86}}, "rev-vdW-DF2": {"program": "VASP, shifted towards our DFT code", "charge": 0, "energy_eV": 1.92}, "agreement": {"on_the_sign": "they agree", "spread_eV": 0.06, "spread_as_percent_of_the_mean_size": 3}}, "explaining_quantities": {"about": "These are for the first supercell, and the charges that came out stable, except those whose energy is only an estimate. Each functional relaxes from the last one's structure, and stops once it's predicted to gain under 8 meV more (16 in r²SCAN, after its first step), so distances may be a few hundredths of an Å off its own minimum, or still the last one's. One k-point can split bonds that should be equal, by as much as 6% for a soft centre in a narrow gap, and so a splitting of that size doesn't show a real distortion. A guest's move off its site may be false too. Orbitals are Kohn–Sham ones at the supercell's one k-point, which misses the band edges, and count from that functional's own valence-band top with no correction for the cell's charge, so they aren't transition levels. The nearest atoms needn't all be bonded.", "host_band_edges_on_r²SCAN's_structure_with_the_mean_potentials_aligned": {"r²SCAN": {"valence_band_top_eV": 0.0, "conduction_band_bottom_eV": 4.35}, "HSE06": {"valence_band_top_eV": -0.65, "conduction_band_bottom_eV": 4.43}}, "host_static_permittivity_in_r²SCAN_principal_values": [8.9, 9.5, 9.6], "r²SCAN": {"moments_and_shares": "within VASP's atomic spheres", "nearest_atoms_of_the_replaced_atom_Å": {"N": [1.85, 1.88, 1.93, 1.93]}, "by_charge": {"+2": {"nearest_atoms_Å": {"N": [1.84, 1.87, 1.88, 1.9]}, "guest_off_its_site_Å": 0.19, "largest_move_of_a_host_atom_Å": 1.02, "the_cell's_moment_μB": 0, "highest_filled_orbital": {"eV": -0.08, "percent_on_the_guest": 10}, "lowest_empty_orbital": {"eV": 4.07, "percent_on_the_guest": 1}}, "+1": {"nearest_atoms_Å": {"N": [1.89, 1.91, 1.92, 1.95]}, "guest_off_its_site_Å": 0.12, "largest_move_of_a_host_atom_Å": 0.57, "the_cell's_moment_μB": 1, "moment_on_the_guest_μB": -0.01, "highest_filled_orbital": {"eV": -0.14, "percent_on_the_guest": 1}, "lowest_empty_orbital": {"eV": 0.9, "percent_on_the_guest": 3}}, "0": {"nearest_atoms_Å": {"N": [1.9, 1.93, 1.97, 1.98]}, "guest_off_its_site_Å": 0.01, "largest_move_of_a_host_atom_Å": 0.06, "the_cell's_moment_μB": 0, "highest_filled_orbital": {"eV": -0.11, "percent_on_the_guest": 1}, "lowest_empty_orbital": {"eV": 4.89, "percent_on_the_guest": 4}}, "-2": {"is_settled": false, "nearest_atoms_Å": {"N": [1.89, 1.93, 1.97, 1.98]}, "guest_off_its_site_Å": 0.02, "largest_move_of_a_host_atom_Å": 0.25, "the_cell's_moment_μB": 0, "highest_filled_orbital": {"eV": 2.89, "percent_on_the_guest": 0}, "lowest_empty_orbital": {"eV": 4.88, "percent_on_the_guest": 5}}}}, "HSE06": {"moments_and_shares": "Hirshfeld's and Voronoi's, in our DFT code", "nearest_atoms_of_the_replaced_atom_Å": {"N": [1.85, 1.88, 1.93, 1.93]}, "by_charge": {"+2": {"is_settled": false, "nearest_atoms_Å": {"N": [1.84, 1.87, 1.88, 1.9]}, "guest_off_its_site_Å": 0.19, "largest_move_of_a_host_atom_Å": 1.03, "the_cell's_moment_μB": 0, "highest_filled_orbital": {"eV": -0.15, "percent_on_the_guest": 6}, "lowest_empty_orbital": {"eV": 4.96, "percent_on_the_guest": 1}}, "0": {"is_settled": false, "nearest_atoms_Å": {"N": [1.9, 1.94, 1.98, 1.98]}, "guest_off_its_site_Å": 0.01, "largest_move_of_a_host_atom_Å": 0.06, "the_cell's_moment_μB": 0, "highest_filled_orbital": {"eV": -0.12, "percent_on_the_guest": 0}, "lowest_empty_orbital": {"eV": 5.6, "percent_on_the_guest": 2}}, "-2": {"is_settled": false, "nearest_atoms_Å": {"N": [1.9, 1.93, 1.98, 1.98]}, "guest_off_its_site_Å": 0.02, "largest_move_of_a_host_atom_Å": 0.25, "the_cell's_moment_μB": 0, "highest_filled_orbital": {"eV": 3.12, "percent_on_the_guest": 0}, "lowest_empty_orbital": {"eV": 5.61, "percent_on_the_guest": 4}}}}, "DD-RSH-CAM": {"moments_and_shares": "Hirshfeld's and Voronoi's, in our DFT code", "nearest_atoms_of_the_replaced_atom_Å": {"N": [1.85, 1.88, 1.93, 1.93]}, "by_charge": {"+3": {"is_settled": false, "nearest_atoms_Å": {"N": [1.81, 1.84, 1.98, 1.99]}, "guest_off_its_site_Å": 0.23, "largest_move_of_a_host_atom_Å": 1.15, "the_cell's_moment_μB": 1, "moment_on_the_guest_μB": 0.08, "highest_filled_orbital": {"eV": -0.34, "percent_on_the_guest": 0}, "lowest_empty_orbital": {"eV": 2.6, "percent_on_the_guest": 12}}, "+2": {"is_settled": false, "nearest_atoms_Å": {"N": [1.85, 1.87, 1.88, 1.9]}, "guest_off_its_site_Å": 0.17, "largest_move_of_a_host_atom_Å": 1.04, "the_cell's_moment_μB": 0, "highest_filled_orbital": {"eV": -0.14, "percent_on_the_guest": 6}, "lowest_empty_orbital": {"eV": 5.93, "percent_on_the_guest": 1}}, "0": {"is_settled": false, "nearest_atoms_Å": {"N": [1.9, 1.94, 1.98, 1.98]}, "guest_off_its_site_Å": 0.01, "largest_move_of_a_host_atom_Å": 0.06, "the_cell's_moment_μB": 0, "highest_filled_orbital": {"eV": -0.13, "percent_on_the_guest": 0}, "lowest_empty_orbital": {"eV": 6.5, "percent_on_the_guest": 2}}, "-2": {"is_settled": false, "nearest_atoms_Å": {"N": [1.9, 1.94, 1.98, 1.98]}, "guest_off_its_site_Å": 0.02, "largest_move_of_a_host_atom_Å": 0.25, "the_cell's_moment_μB": 0, "highest_filled_orbital": {"eV": 3.38, "percent_on_the_guest": 0}, "lowest_empty_orbital": {"eV": 6.52, "percent_on_the_guest": 4}}, "-4": {"is_settled": false, "nearest_atoms_Å": {"N": [2.0, 2.01, 2.05, 2.06]}, "guest_off_its_site_Å": 0.25, "largest_move_of_a_host_atom_Å": 0.3, "the_cell's_moment_μB": 0, "highest_filled_orbital": {"eV": 3.35, "percent_on_the_guest": 7}, "lowest_empty_orbital": {"eV": 6.65, "percent_on_the_guest": 5}}}}}, "structure": {"host": {"relaxed_in": "r²SCAN", "relaxed_by": "our DFT code", "cell": {"a": 9.766, "b": 6.092, "c": 7.183, "beta": 132.7}, "sites": [["Al", "2a", 0, 0, 0], ["Al", "2a", 0.0951, 0, 0.6771], ["Al", "2a", 0.5158, 0, 0.004], ["Al", "4b", 0.2637, 0.2519, 0.5113], ["Al", "4b", 0.3422, 0.2447, 0.1726], ["B", "2a", 0.5887, 0, 0.6741], ["N", "2a", 0.3234, 0, 0.0039], ["N", "2a", 0.4203, 0, 0.671], ["N", "2a", 0.7938, 0, 0.9766], ["N", "2a", 0.9055, 0, 0.6749], ["N", "4b", 0.0727, 0.2707, 0.5221], ["N", "4b", 0.1504, 0.2458, 0.1743]], "starting_structure": "an ordered model of a disordered alloy, made by putting other elements into a structure from the Materials Project or the Crystallography Open Database and relaxing it with the learned potential PET-OMat"}, "defect_in_r²SCAN": {"supercell_vectors_Å": [[9.766, 0.0, 0.005], [4.883, -9.137, 0.003], [-0.018, 0.0, -10.558]], "the_16_nearest_atoms_from_the_guest_by_charge_Å": {"+2": [["N", 0.8, -1.4, -0.89], ["N", -1.86, 0.13, 0.05], ["N", 0.88, 1.67, -0.05], ["N", 0.97, 0.88, 1.38], ["Al", 0.11, -2.87, 0.04], ["Al", -2.41, -1.39, -0.89], ["Al", 0.1, -1.36, -2.6], ["Al", -2.22, 1.72, -0.87], ["Al", -2.29, 0.2, 1.86], ["Al", 2.69, -1.34, -0.84], ["Al", 2.63, 1.7, -0.73], ["Al", 2.74, 0.31, 1.76], ["N", 3.28, 0.17, 0.02], ["Al", 0.14, 1.93, 2.67], ["N", -1.76, -2.84, 0.06], ["Al", 0.12, 3.36, 0.22]], "+1": [["N", 0.67, -1.58, -0.8], ["N", 0.77, 0.33, 1.72], ["N", -1.92, -0.05, 0.12], ["N", 0.52, 1.57, -1.02], ["Al", -2.36, 1.51, -0.8], ["Al", 0.02, -1.55, -2.52], ["Al", 2.42, 1.5, -0.83], ["B", -0.03, 1.52, -2.56], ["Al", 0.0, -3.04, 0.11], ["Al", -2.38, -0.02, 1.91], ["Al", -2.5, -1.56, -0.82], ["Al", 0.02, 3.07, 0.09], ["N", 3.07, 0.01, 0.07], ["Al", 2.55, -1.54, -0.79], ["Al", 2.62, 0.04, 1.85], ["Al", 0.02, 1.65, 2.78]], "0": [["N", 0.66, -1.53, -0.91], ["N", -1.93, 0.01, 0.0], ["N", 0.56, -0.11, 1.89], ["N", 0.5, 1.59, -1.07], ["Al", -2.38, 1.56, -0.9], ["Al", 0.0, -2.99, -0.01], ["Al", 2.39, 1.55, -0.92], ["N", 3.0, 0.05, 0.01], ["Al", -2.43, 0.04, 1.79], ["Al", 0.0, -1.5, -2.63], ["B", -0.03, -1.49, 2.65], ["Al", 2.48, 0.01, 1.79], ["Al", -2.51, -1.5, -0.92], ["B", -0.04, 1.56, -2.64], ["Al", 2.53, -1.5, -0.9], ["Al", 0.01, 1.55, 2.66]], "-2, not settled": [["N", 0.64, -1.53, -0.9], ["N", -1.93, 0.0, 0.01], ["N", 0.53, 1.57, -1.06], ["N", 0.56, -0.13, 1.89], ["Al", -2.38, 1.54, -0.92], ["Al", -0.01, -2.99, 0.02], ["N", 3.01, 0.03, -0.02], ["Al", -0.01, -1.47, -2.63], ["Al", -2.44, 0.03, 1.79], ["Al", 2.43, 1.54, -0.95], ["Al", 2.48, 0.0, 1.77], ["B", -0.01, 1.54, -2.65], ["B", -0.02, -1.52, 2.66], ["Al", -2.51, -1.51, -0.93], ["Al", 2.51, -1.53, -0.9], ["Al", 0.01, 3.08, -0.01]]}}}, "notes": {"on all the methods": ["Charges from +4 to −4 were calculated, in a supercell of 96 atoms whose images lie 9.8 Å apart. There, at one mean-value k-point, away from Γ, VASP relaxed 192 defect structures with PBEsol, and then, with r²SCAN, the best at each charge that the defect held. A relaxation stops, often at its first step in the second functional, once it is predicted to gain under 4 meV more in the first or 8 meV in the second (16 after its first step), and that gain is counted. One that runs out of steps may have up to 50 meV left. The size correction (after Kumagai and Oba) uses a static permittivity of 8.9 to 9.6 by axis. Of the structures in PBEsol, 68 began from random distortions on the reported site, at charges of +3, +2, +1, 0, −1, −2 and −3, and 34 of these came to no usable end. Where PBEsol left other forms near the best there, the lowest few were relaxed in r²SCAN too. Last, five in PBEsol began from the best structure of a nearby charge. That stage found no clearly lower state that is counted. Since the first supercell's size can decide between close structures, one more of them, at a charge of −2, was relaxed in r²SCAN in a larger one too. No clearly lower state came of that. Each of three sites of Al had its own search through the charges. The numbers here are for the site Al5, on which the defect costs least in r²SCAN, to within 0.1 eV, in mid-gap. Of the five sites that Al has, only three were calculated.", "The levels on the other sites are only for information, and are from r²SCAN's energies in the first supercell, counted from HSE06's valence-band top. On Al4 it costs 0.07 eV more in mid-gap, and has (+1/0) at 0.11 eV; (0/−2) at 4.89 eV. On Al3 it costs 0.17 eV more in mid-gap, and has (+1/0) at 0.37 eV; (0/−2) at 4.95 eV.", "An electron that might trap itself beside it wasn't sought.", "This Ga has no valence electron left to give once the defect's charge is 0, so at +2 the further holes are on the host's atoms.", "Only the nearest neighbours are listed, so longer bonds may be left out.", "An element's sites are numbered in the order in which the structure lists them.", "Every value leaves out spin–orbit coupling, which in r²SCAN hardly changes the host's gap.", "The host was relaxed with its symmetry kept. On a coarser k-mesh that both codes took, VASP's gap with the supercell's PAW files differs from our DFT code's in HSE06 by −0.005 eV (−0.1%), and in DD-RSH-CAM by −0.019 eV (−0.3%).", "DD-RSH-CAM's share of exact exchange comes from the electronic permittivity in r²SCAN, and wasn't made self-consistent. Fitted to the screening in the random-phase approximation on r²SCAN's bands, its inverse range is 1.45 Å⁻¹.", "The search can still miss a lower structure. In 91 settled defects of a random sample, twelve further random starting structures at each charge that they held lowered the least energy at some Fermi level by over 0.1 eV in 11, in r²SCAN's first supercell. The median of those falls was 0.4 eV (17% of the gap), and the largest 1.9 eV. Counting unstable charges too, 27 of 424 states fell by over 0.1 eV. This record's values include no such further random structures.", "To scale any error here, 0.1 eV is 2% of this crystal's gap in HSE06. The tests and other runs of ours that the methods' notes cite mostly used earlier builds of the programs."], "on r²SCAN": ["Aligned by the mean electrostatic potential, HSE06's valence-band top lies 0.65 eV below r²SCAN's, and its conduction-band bottom 0.08 eV above r²SCAN's, whose gap is 4.35 eV with the supercell's settings. Unless it is said below, a deep level stays put while those edges move, so its depth changes by that edge's shift.", "With r²SCAN, VASP also relaxed the states that are stable or nearly so in a larger supercell, of 240 atoms whose images lie 14.4 Å apart, and corrected them likewise. That changed their energies by −0.03 eV at +3, +0.04 eV at +2, +0.01 eV at +1, 0.00 eV at 0, +0.24 eV at −1 and +0.14 eV at −2. The results include those changes, while the structures and the relaxation that follows a capture are the first cell's. Any other charge takes the change of the nearest one that was repeated. Counting from the valence-band top, the first cell alone gave (+2/+1) at 0.68 eV; (+1/0) at 0.73 eV; (0/−2) at 4.89 eV. Not all of that is settled.", "At a charge of 0, it has 4 N at 1.90 to 1.98 Å, where Al had 4 N at 1.85 to 1.93 Å. At a charge of +1, with one unpaired electron and 68% of the atoms' spin on one N, it has 4 N at 1.89 to 1.95 Å, where Al had 4 N at 1.85 to 1.93 Å. At a charge of +2, it has 4 N at 1.84 to 1.90 Å, where Al had 4 N at 1.85 to 1.93 Å, and 2 N atoms have moved 1.0 Å off their sites, and two N have formed a bond of 1.63 Å. At a charge of −2, it has 4 N at 1.89 to 1.98 Å, where Al had 4 N at 1.85 to 1.93 Å.", "These energies put the crystal 135 meV per atom above its competing phases of other formulas, so it is taken as level with them, which narrows the chemical potentials' range or fixes them.", "At a charge of +1 the defect can capture an electron from the conduction-band bottom, which frees 4.36 eV. The atoms then move, by 3.4 amu^½ Å in mass-weighted distance, and give 1.06 eV to phonons, so the emission peaks at 3.30 eV. Of that relaxation, 0.23 eV is the correction for the cell's size, mostly for the ions' polarisation beyond it. The motion and its forces are only those within the cell. By the forces that set off that motion, the phonons' mean energy is 63 meV, and so the Huang–Rhys factor is 17. That makes the band 0.61 eV wide at half its height in the cold, and 0.66 eV at 300 K. The two states' parabolas cross 2.6 eV up, which is the classical barrier to capture without light. Any error in HSE06's gap passes into these energies. Stiff modes rule the phonons' mean energy, so the Huang–Rhys factor is a lower bound. The electron is taken from its band's edge, though by this method it first traps itself in this crystal, by perhaps 0.32 eV, which would lower the zero-phonon line by as much. In our tests of an earlier version of this method in GaN, emission peaks were 0.15 to 0.9 eV too low, or 4 to 26% of its gap.", "At a charge of −2, but for the move of the conduction-band bottom to HSE06's, electrons are bound hardly more deeply than in the perfect crystal, if at all, and may lie on the host. So that charge isn't counted. Whether a charge more negative than 0 is stable isn't known, since that turns on an energy that this method can't give.", "These numbers aren't settled, and are only for information. With the Fermi level at the valence-band top, the formation energy came out at 0.88 eV at a charge of +4, 5.19 eV at −1, 9.87 eV at −2, 15.35 eV at −3 and 20.76 eV at −4. Counted from the valence-band top, the runs put the level (0/−2) at 4.96 eV.", "N₂ is taken as no richer than at 1000 K and 1 bar, and all else is at 0 K. With the Fermi level less than 0.76 eV above the valence-band top its energy is below zero, so it would form until it had pushed the Fermi level back. No growth is in equilibrium with so unstable a crystal. When neutral it costs about nothing, so it mixes freely with the host.", "At a charge of +3, where it isn't stable, the last carriers may be the band's own, which only so small a cell holds near the defect. The size correction reaches 1.7 eV in the first supercell, so the energy at a charge of +3 is less sure. The level (+2/+1) lies inside r²SCAN's own valence band, and would leave the gap if it moved with that edge to HSE06's. The charge +1 is stable by only 0.04 eV, which is within this method's error, so it may not be stable at all. HSE06 often makes so wide a gap too narrow, by a few tenths of an eV or, in the widest, by over 2 eV, so levels may lie further from one edge or both than is given, and one just inside the true gap may be missed. The edges' error also passes into the formation energies of charged states, and of those with a shallow or localised carrier.", "The chemical potentials rest on energies at 0 K in r²SCAN, by our DFT code, of the elements, the host and any competing phases, each relaxed within its symmetry and searched for lower magnetic states in small cells. Those phases were picked from lists of known and predicted crystals by earlier calculations and learned potentials' estimates, so one may have been missed. Unmeasured cells that seem to be only the host with a little of the guest weren't counted.", "The formation energy depends only on the difference between the two chemical potentials, and other pairs may give the same."], "on HSE06": ["Our DFT code then relaxed the perfect cell and nine of the defect's structures in HSE06, on the same lattice. The perfect cell's atoms moved by up to 0.01 Å, which gained 0.01 eV, and the defect's structures were given the same moves beforehand. The valence-band top and the gap of 5.04 eV are HSE06's by our DFT code for the crystal's own cell, whose atoms were relaxed likewise, but on a k-mesh and with its symmetry kept. That narrowed the gap by 0.04 eV.", "The study in r²SCAN has these doubts. At a charge of −2, but for the move of the conduction-band bottom to HSE06's, electrons are bound hardly more deeply than in the perfect crystal, if at all, and may lie on the host. So that charge isn't counted. Whether a charge more negative than 0 is stable isn't known, since that turns on an energy that this method can't give. The hybrid started only from its structures, so a level beside a charge of −2 isn't settled here either.", "At each structure's end our DFT code searched for a lower electronic state, with the net spin free. The atoms were held in that search, so it can miss a state that is lower only once they have moved. At a charge of +4 the state that counts is that search's, with opposed moments and no net spin, and lies 0.04 eV below the state with no net spin from which the search began, which is part of its gain on relaxing.", "With r²SCAN, VASP also relaxed the states that are stable or nearly so in a larger supercell, of 240 atoms whose images lie 14.4 Å apart, and corrected them likewise. That changed their energies by −0.03 eV at +3, +0.04 eV at +2, +0.01 eV at +1, 0.00 eV at 0, +0.24 eV at −1 and +0.14 eV at −2. HSE06 wasn't run in that cell, and its energies at those charges are given the same changes. Any other charge takes the change of the nearest one that was repeated.", "As the Fermi level rises through the gap, the defect's charge seems to go from +2 to 0, then −2. (+2/0) lies 0.69 eV above the valence-band top and 4.35 eV below the conduction-band bottom. It takes more than one electron at once (negative U), and there the charge +1 lies 0.13 eV higher. (0/−2) isn't settled, and came out 4.82 eV above the valence-band top and 0.23 eV below the conduction-band bottom. It takes more than one electron at once (negative U), and there the charge −1 lies 0.32 eV higher.", "Counting from the valence-band top, the study from r²SCAN's energies, in HSE06's gap of 5.08 eV on r²SCAN's structure, has (+2/+1) at 0.65 eV; (+1/0) at 0.72 eV; (0/−2) at 4.96 eV. Not all of that study's levels are settled.", "At a charge of 0, it has 4 N at 1.90 to 1.98 Å, where Al had 4 N at 1.85 to 1.93 Å. At a charge of +2, it has 4 N at 1.84 to 1.90 Å, where Al had 4 N at 1.85 to 1.93 Å, and 2 N atoms have moved 1.0 Å off their sites, and two N have formed a bond of 1.63 Å. At a charge of −2, it has 4 N at 1.90 to 1.98 Å, where Al had 4 N at 1.85 to 1.93 Å.", "The defect's own relaxation in HSE06 gained 0.20 eV at +4, 0.03 eV at +3, 0.01 eV at +2, 0.01 eV at +1, 0.00 eV at 0, 0.02 eV at −1, 0.01 eV at −2, 0.02 eV at −3 and 0.02 eV at −4.", "The following capture's numbers are only for information, and aren't settled, since one of its two states isn't counted as stable. At a charge of +2 the defect can capture an electron from the conduction-band bottom, which frees 4.22 eV. The atoms then move, by 5.7 amu^½ Å in mass-weighted distance, and give 3.68 eV to phonons, so the emission peaks at 0.55 eV. Of that relaxation, 0.21 eV is the correction for the cell's size, mostly for the ions' polarisation beyond it. The motion and its forces are only those within the cell. By the forces that set off that motion, the phonons' mean energy is 29 meV, and so the Huang–Rhys factor is 126. That makes the band 0.77 eV wide at half its height in the cold, and 1.08 eV at 300 K. The two states' parabolas cross 0.02 eV up, which is the classical barrier to capture without light. Any error in HSE06's gap passes into these energies. This capture is at the level (+2/+1), 0.82 eV above the valence-band top and 4.22 eV below the conduction-band bottom. That isn't among the levels above, since the state at a charge of +1 misses being stable by 0.13 eV where it comes nearest. In that state, with one unpaired electron and 70% of the atoms' spin on one N, it has 4 N at 1.89 to 1.94 Å, where Al had 4 N at 1.85 to 1.93 Å.", "That near the conduction-band bottom, and at so high a charge, (0/−2) may not lie in the gap at all, given the error of the correction for the cell's size.", "HSE06 often makes so wide a gap too narrow, by a few tenths of an eV or, in the widest, by over 2 eV, so levels may lie further from one edge or both than is given, and one just inside the true gap may be missed."], "on DD-RSH-CAM": ["Our DFT code then relaxed the perfect cell and nine of the defect's structures in DD-RSH-CAM, on the same lattice. The perfect cell's atoms hardly moved. The valence-band top and the gap of 5.89 eV are DD-RSH-CAM's by our DFT code for the crystal's own cell, whose atoms were relaxed likewise, but on a k-mesh and with its symmetry kept. That hardly changed the gap. DD-RSH-CAM's share of exact exchange falls from 100% at short range to 23% at long range, which is the inverse of the crystal's electronic permittivity, and is half way between at 0.3 Å.", "The study in r²SCAN has these doubts. At a charge of −2, but for the move of the conduction-band bottom to HSE06's, electrons are bound hardly more deeply than in the perfect crystal, if at all, and may lie on the host. So that charge isn't counted. Whether a charge more negative than 0 is stable isn't known, since that turns on an energy that this method can't give. The hybrid started only from its structures, so a level beside a charge of −2 isn't settled here either.", "At each structure's end our DFT code searched for a lower electronic state, with the net spin free. The atoms were held in that search, so it can miss a state that is lower only once they have moved. At a charge of +4 the state that counts is that search's, with opposed moments and no net spin, and lies 0.10 eV below the state with no net spin from which the search began, which is part of its gain on relaxing.", "With r²SCAN, VASP also relaxed the states that are stable or nearly so in a larger supercell, of 240 atoms whose images lie 14.4 Å apart, and corrected them likewise. That changed their energies by −0.03 eV at +3, +0.04 eV at +2, +0.01 eV at +1, 0.00 eV at 0, +0.24 eV at −1 and +0.14 eV at −2. DD-RSH-CAM wasn't run in that cell, and its energies at those charges are given the same changes. Any other charge takes the change of the nearest one that was repeated.", "As the Fermi level rises through the gap, the defect's charge seems to go from +3 to +2, then 0, then −2, then −4. (+3/+2) lies 0.35 eV above the valence-band top and 5.55 eV below the conduction-band bottom. (+2/0) lies 1.36 eV above the valence-band top and 4.54 eV below the conduction-band bottom. It takes more than one electron at once, but there the charge +1 lies 0.02 eV higher, so near that a negative U isn't shown. (0/−2) isn't settled, and came out 5.42 eV above the valence-band top and 0.48 eV below the conduction-band bottom. It takes more than one electron at once (negative U), and there the charge −1 lies 0.32 eV higher. (−2/−4) isn't settled, and came out 5.89 eV above the valence-band top and 0.00 eV below the conduction-band bottom. It takes more than one electron at once, but there the charge −3 lies 0.06 eV higher, so near that a negative U isn't shown.", "Counting from the valence-band top, the study from r²SCAN's energies, in HSE06's gap of 5.1 eV, has (+2/+1) at 0.65 eV; (+1/0) at 0.72 eV; (0/−2) at 4.96 eV. That puts (+2/+1) 4.44 eV, (+1/0) 4.36 eV and (0/−2) 0.13 eV below HSE06's conduction-band bottom. Not all of that study's levels are settled.", "At a charge of 0, it has 4 N at 1.90 to 1.98 Å, where Al had 4 N at 1.85 to 1.93 Å. At a charge of +2, it has 4 N at 1.85 to 1.90 Å, where Al had 4 N at 1.85 to 1.93 Å, and 2 N atoms have moved 1.0 Å off their sites, and two N have formed a bond of 1.62 Å. At a charge of −2, it has 4 N at 1.90 to 1.98 Å, where Al had 4 N at 1.85 to 1.93 Å. At a charge of +3, with one unpaired electron and 70% of the atoms' spin on two N, it has 4 N at 1.81 to 1.99 Å, where Al had 4 N at 1.85 to 1.93 Å, and 2 N atoms have moved 1.2 Å off their sites, and two N have formed a bond of 1.41 Å. At a charge of −4, it has 4 N at 2.00 to 2.06 Å, where Al had 4 N at 1.85 to 1.93 Å.", "The defect's own relaxation in DD-RSH-CAM gained 0.37 eV at +4, 0.05 eV at +3, 0.02 eV at +2, 0.02 eV at +1, 0.01 eV at 0, 0.03 eV at −1, 0.02 eV at −2, 0.03 eV at −3 and 0.04 eV at −4.", "The following capture's numbers are only for information, and aren't settled, since one of its two states isn't counted as stable. At a charge of +2 the defect can capture an electron from the conduction-band bottom, which frees 4.52 eV. The atoms then move, by 5.7 amu^½ Å in mass-weighted distance, and give 3.77 eV to phonons, so the emission peaks at 0.75 eV. Of that relaxation, 0.21 eV is the correction for the cell's size, mostly for the ions' polarisation beyond it. The motion and its forces are only those within the cell. By the forces that set off that motion, the phonons' mean energy is 28 meV, and so the Huang–Rhys factor is 134. That makes the band 0.77 eV wide at half its height in the cold, and 1.09 eV at 300 K. The two states' parabolas cross 0.04 eV up, which is the classical barrier to capture without light. Any error in DD-RSH-CAM's gap passes into these energies. This capture is at the level (+2/+1), 1.37 eV above the valence-band top and 4.52 eV below the conduction-band bottom. That isn't among the levels above, since the state at a charge of +1 misses being stable by 0.02 eV where it comes nearest. In that state, with one unpaired electron and 73% of the atoms' spin on one N, it has 4 N at 1.89 to 1.94 Å, where Al had 4 N at 1.85 to 1.93 Å.", "That near the conduction-band bottom, and at so high a charge, (−2/−4) may not lie in the gap at all, given the error of the correction for the cell's size.", "The search can miss holes that are trapped on separate anions, and the hybrid was given a further start for them only where its notes say so, on one choice of atoms. So a state with several holes may lie lower than any here, by some tenths of an eV or more, which would move or add levels on the valence band's side."]}, "run_times": ["HSE06 single point, with a search for lower states, in our DFT code, 2 runs (96 atoms): 156 to 401 s each on 8 vCPUs (AMD EPYC, Intel Xeon).", "HSE06 relaxation, with a search for lower states, in our DFT code, 10 runs (96 atoms): 151 to 2,090 s each on 8 vCPUs (AMD EPYC, Intel Xeon).", "HSE06 band edges of the host in our DFT code (16 atoms): 18 s on 16 vCPUs (AMD EPYC).", "HSE06 relaxation of the host's own cell in our DFT code (16 atoms): 50 s on 8 vCPUs (AMD EPYC).", "HSE06 band edges of the host in our DFT code (16 atoms): 128 s on 8 vCPUs (Intel Xeon).", "DD-RSH-CAM single point, with a search for lower states, in our DFT code, 2 runs (96 atoms): 243 to 587 s each on 8 vCPUs (AMD EPYC, Intel Xeon).", "DD-RSH-CAM relaxation, with a search for lower states, in our DFT code, 10 runs (96 atoms): 151 to 4,001 s each on 8 vCPUs (AMD EPYC, Intel Xeon).", "DD-RSH-CAM band edges of the host in our DFT code (16 atoms): 27 s on 16 vCPUs (AMD EPYC).", "DD-RSH-CAM relaxation of the host's own cell in our DFT code (16 atoms): 93 s on 8 vCPUs (AMD EPYC).", "DD-RSH-CAM band edges of the host in our DFT code (16 atoms): 83 s on 8 vCPUs (AMD EPYC).", "HSE06 single point of a reference in our DFT code, 2 runs (1 to 4 atoms): 12 to 38 s each on 8 vCPUs (AMD EPYC).", "r²SCAN single point, with a search for lower states, in our DFT code, 5 runs (96 atoms): 30 to 289 s each on 8 vCPUs (AMD EPYC, Intel Xeon).", "r²SCAN single point of a reference in our DFT code, 2 runs (1 to 4 atoms): 3 to 4 s each on 8 vCPUs (AMD EPYC).", "G₀W₀ of the host in our DFT code (16 atoms): 20 s on 16 vCPUs (AMD EPYC).", "G₀W₀ of a doped supercell in our DFT code (96 atoms): 55 s on 16 vCPUs (AMD EPYC)."]}